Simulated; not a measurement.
{"material": "amorphous B₈₀H₂₀ at 1.748 g/cm³", "nominal_atomic_percent": {"B": 80.0, "H": 20.0}, "how_its_cells_were_made": "Learned potentials (NEPs) cooled 6 melts of about 115 atoms (starting temperature 2100 to 2300 K) at 4.7 to 20 K/ps, at the stated density. Of several coolings of each, the amorphous one of lowest energy was annealed by the learned potential PET-MAD. The amorphous ones were 6 from NEP89. VASP, in r²SCAN+rVV10 without spin, then relaxed each glass's atoms at 0 K. Springs hindered gas molecules from forming while it was hot. The density is an input. So fast a quench leaves far more dangling bonds than a real film has, and the composition may really crystallise or unmix.", "caution": "Some of these results are doubtful; see the notes after them.", "cell": "Number 2 of 6. One cell's values scatter about the glass's.", "atoms_in_the_cell": {"B": 91, "H": 23}, "structure": {"method": "A learned potential's quench, last relaxed in r²SCAN+rVV10 by our DFT code.", "cubic_cell_side_angstrom": 9.853, "positions_angstrom": {"B": [[9.81, 8.92, 6.08], [1.84, 7.15, 9.7], [6.0, 6.95, 4.97], [6.21, 8.24, 8.69], [5.86, 1.31, 8.68], [5.78, 9.68, 7.82], [9.77, 6.04, 5.08], [3.28, 1.81, 5.85], [4.7, 0.9, 4.53], [9.67, 1.82, 3.54], [9.57, 7.25, 3.58], [9.0, 5.22, 0.08], [8.89, 9.38, 7.56], [0.42, 0.29, 3.05], [0.31, 8.75, 4.35], [5.98, 0.77, 3.28], [8.8, 3.22, 6.08], [5.57, 1.77, 1.86], [8.2, 6.41, 2.65], [5.37, 9.72, 9.51], [7.45, 1.75, 9.2], [4.18, 0.98, 2.8], [8.87, 7.66, 5.16], [2.36, 4.64, 3.02], [2.13, 5.49, 0.57], [4.07, 4.28, 2.9], [9.13, 4.46, 4.91], [4.84, 2.53, 5.2], [9.63, 3.6, 3.39], [0.9, 5.57, 9.25], [1.6, 8.26, 5.55], [6.61, 6.27, 1.89], [9.18, 3.72, 1.18], [8.5, 2.63, 2.34], [6.59, 7.33, 0.45], [0.61, 4.65, 0.79], [6.77, 9.13, 2.87], [5.28, 6.84, 9.13], [1.06, 8.82, 0.0], [8.9, 0.97, 2.11], [6.65, 7.23, 3.27], [5.53, 3.48, 2.23], [6.65, 9.09, 0.97], [3.24, 9.68, 1.89], [7.52, 1.56, 5.99], [3.15, 3.84, 4.28], [1.05, 7.78, 1.38], [8.92, 0.91, 8.71], [8.14, 6.43, 0.91], [7.34, 0.86, 7.55], [6.17, 5.06, 5.05], [8.19, 0.6, 0.46], [6.18, 3.42, 4.31], [9.38, 9.13, 9.19], [1.47, 9.44, 1.76], [3.88, 9.27, 0.23], [9.07, 1.74, 5.3], [2.13, 2.77, 5.07], [7.45, 4.11, 5.33], [7.15, 7.98, 5.95], [9.77, 0.44, 4.68], [6.3, 1.04, 0.49], [4.91, 6.6, 0.94], [3.99, 8.1, 1.6], [1.06, 6.09, 3.72], [3.38, 2.02, 3.98], [3.58, 3.55, 6.01], [8.22, 9.25, 1.84], [7.21, 8.82, 7.37], [6.35, 1.71, 4.76], [9.28, 5.36, 3.44], [2.33, 0.21, 0.31], [5.36, 5.07, 1.8], [6.79, 2.44, 2.99], [0.39, 7.21, 6.33], [3.56, 5.38, 1.61], [3.68, 7.56, 9.72], [9.19, 7.6, 1.79], [8.19, 8.21, 0.43], [2.43, 8.17, 2.51], [7.21, 8.16, 4.41], [4.71, 4.22, 4.76], [1.65, 6.5, 5.29], [2.59, 8.73, 8.98], [0.38, 2.99, 5.0], [1.69, 7.67, 3.92], [5.71, 7.89, 1.98], [3.99, 2.6, 2.17], [8.26, 8.03, 8.46], [0.83, 4.74, 2.54], [2.74, 6.92, 1.34]], "H": [[0.33, 6.88, 7.45], [2.54, 8.88, 5.9], [2.53, 5.92, 5.83], [8.91, 3.4, 7.25], [3.2, 4.66, 0.52], [2.17, 1.32, 9.75], [5.43, 5.81, 8.54], [6.56, 6.84, 6.19], [3.2, 2.68, 1.27], [9.82, 1.68, 8.59], [1.14, 4.95, 8.26], [4.48, 9.77, 5.15], [4.85, 7.27, 5.1], [7.66, 2.9, 9.35], [3.49, 4.09, 7.06], [4.87, 9.49, 7.08], [2.68, 8.95, 7.83], [6.68, 4.67, 6.26], [5.1, 2.19, 8.4], [8.55, 4.62, 8.99], [0.56, 3.29, 0.71], [8.46, 6.89, 8.23], [3.23, 1.0, 6.71]]}}, "density": {"method": "It's an input.", "g_per_cm3": 1.75}, "pressure": {"method": "The static pressure at that density, in r²SCAN+rVV10 by our DFT code.", "known_error": "It was within 1.5 GPa of VASP's in 19 films. It depends on the quench, and isn't a prediction of a deposited film's stress.", "gpa": -2.4}, "thermal_conductivity": {"method": "Calculated by the harmonic theory of Allen and Feldman, in r²SCAN+rVV10 without spin, by our plane-wave PAW DFT code. That relaxed the cell's atoms again at its volume, to 0.003 eV/Å, and found its force constants by perturbation theory, at 500 eV and the k-point (¼, ¼, ¼). They were interpolated to 4×4×4 wavevectors. The long-ranged forces of the Born charges are left out in this cell, and the levels there are smeared by 0.05 eV. A mode's diffusivity sums its couplings to the others by the heat flux, and we gave that sum's delta function a Gaussian's standard deviation of 2 meV, which is four spacings of the lower half of the modes. The modes have Bose–Einstein statistics, and the structure is frozen at every temperature. Anharmonicity, the long free paths of sound waves, any electrons' heat and a film's interfaces are left out.", "known_error": "It failed its check, and can read far too low. For 17 films of silicon nitride, silicon and carbon at room temperature, it gave a median 0.7 of the measured value, and 0.4 to 1.0 for eight in ten. It told them apart no better than one constant does. Hydrogenated silicon came out at a third of the measured value, and a bulk diamond-like carbon at under a tenth. Three carbon films read 0.8 to 1.5 at room temperature, and 0.4 to 0.9 at 100 K.", "cautions": ["Some of these results are doubtful; see the notes after them."], "at_300_k_w_per_m_k": 0.898, "along_x_y_and_z_at_300_k_w_per_m_k": [1.16, 0.914, 0.622], "by_temperature_w_per_m_k": {"100 K": 0.332, "150 K": 0.517, "200 K": 0.674, "250 K": 0.8, "300 K": 0.898, "400 K": 1.03, "500 K": 1.11, "600 K": 1.16}, "notes_on_the_results": {"cautions": ["In this cell, halving or doubling the Gaussian changes the value at 300 K by 11%.", "In this cell, halving or doubling the Gaussian changes the value at 100 K by 30%.", "Its response to a field was very uneven, or off by over 10% by the program's estimate, so it was run again without the field."]}}, "notes_on_the_results": {"caution": ["Some or all of this glass's cells have partly unmixed, into domains about as wide as a cell. So the values can depend on the cell's size, and needn't be a uniform glass's."]}, "run_times": ["r²SCAN+rVV10 relaxation, perturbation theory with a field and Allen–Feldman sums in our DFT code (114 atoms): 462 s on 16 vCPUs (AMD EPYC).", "r²SCAN+rVV10 relaxation, perturbation theory and Allen–Feldman sums in our DFT code (114 atoms): 284 s on 16 vCPUs (AMD EPYC)."]}